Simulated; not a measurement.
{"formula": "Ti2IrB2", "space_group": "P4/mbm", "property": "electric field gradients and quadrupole couplings", "method": {"name": "r²SCAN", "program": "dft", "known_error": "These runs use's own PAW data, which differ from the ground state's."}, "notes": ["The gradients are for atoms at rest. Vzz is the tensor's principal value of largest size. A coupling is the size of eQVzz/h, for the isotope's tabulated quadrupole moment Q (Stone, IAEA, INDC(NDS)-0833, 2021).", "Spin–orbit coupling is left out, which can move the gradients at and beside Ir. In our tests it moved some heavy elements' by next to nothing, and Bi's in Bi₂Se₃ by over half."], "caution": "Some of these results are doubtful; see the notes after them.", "structure": {"cell": {"a": 5.721, "c": 3.382}, "sites": [["Ti", "4g", 0.1746, 0.6746, 0], ["Ir", "2b", 0, 0, 0.5], ["B", "4h", 0.3874, 0.8874, 0.5]], "relaxed_in": "r²SCAN", "starting_structure": "a calculated one from the Alexandria database"}, "values": {"sites": {"Ti": {"Vzz_1e21_V_per_m2": 1.44, "asymmetry": 0.85, "isotope": "49Ti", "quadrupole_coupling_size_MHz": 8.63, "highest_NQR_line_MHz": 1.71}, "Ir": {"Vzz_1e21_V_per_m2": 21.4, "asymmetry": 0.0, "Vzz_axis": "along c", "isotope": "191Ir", "quadrupole_coupling_size_MHz": 422, "highest_NQR_line_MHz": 211}, "B": {"Vzz_1e21_V_per_m2": 0.17, "asymmetry": 0.76, "isotope": "11B", "quadrupole_coupling_size_MHz": 0.165, "highest_NQR_line_MHz": 0.09}}}, "ground_state": {"method": "r²SCAN", "program": "dft", "energy_above_hull_meV_per_atom": 28, "magnetic_order": "none"}, "notes_on_the_results": {"notes": ["By Löwdin's projections in the DFT code, Ir's d orbitals hold 7.78 electrons, and dxy + dx²−y² − (dxz + dyz)/2 − dz² is −0.27, with z along the axis of Vzz. These counts move charge from anions to cations, so they compare only between sites with like neighbours, and to about 0.03 electron. A positive imbalance makes Vzz more positive, but uneven p orbitals, which aren't counted, often outweigh it.", "The gradient at Ir is less sure than the known error says.", "At Ti and B, a coarser mesh of k-points may change the gradient by up to a quarter, or by 0.04 × 10²¹ V/m² where it is small.", "Where the asymmetry is near 1, Vzz's sign and axis say little."]}, "run_times": {"this_property": ["r²SCAN single point with electric field gradients (10 atoms, 3,332 k-points): 90 s on 4 vCPUs (Intel Xeon).", "r²SCAN single point with electric field gradients on a coarser k-mesh as a check (10 atoms, 1,664 k-points): 20 s on 4 vCPUs (Intel Xeon).", "r²SCAN single point (10 atoms, 720 k-points): 17 s on 4 vCPUs (AMD EPYC).", "Together these used 8.5 vCPU-minutes."]}}